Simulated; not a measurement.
{"formula": "PbTiO3", "space_group": "C2/c", "property": "point defect", "of": {"defect": "Pb vacancy"}, "method": {"name": "r²SCAN supercell at one k-point, searched from several starting structures in PBEsol, corrected for its size, and set against HSE06's band edges", "program": "VASP 6.6.1, with our DFT code for the band edges and the permittivity, and pydefect 0.10.1 for the correction"}, "notes": ["Charges from +2 to −2 were calculated, in a supercell of 60 atoms whose images lie 9.5 Å apart. There, at one mean-value k-point, away from Γ, VASP relaxed 39 defect structures with PBEsol, and then, with r²SCAN, the best at each charge that the defect held. A relaxation stops, often at its first step in the second functional, once it is predicted to gain under 4 meV more in the first or 8 meV in the second, and that gain is counted. One that runs out of steps may have up to 50 meV left. The size correction (after Kumagai and Oba) uses a static permittivity of 22 to 56 by axis.", "At a charge of 0 or above, the vacancy's holes can bond the anions around it in many ways. So further starting structures brought those anions together, or moved one towards the empty site. The most promising new structures, if any, were also relaxed in r²SCAN, and count where it finds them clearly lower. A still lower one isn't ruled out.", "Each charge's spin was chosen at a k-point that splits degenerate levels, and in PBEsol unless another came close there, so a higher one may be the true one. Only the nearest neighbours are listed, so longer bonds may be left out. In such a compound of Pb and Ti, HSE06's gap may be too wide as well as too narrow, and the levels' depths err with it. The edges' error also passes into the formation energies of charged states, and of those with a shallow or localised carrier.", "The remaining notes are on the crystal's structure and ground state.", "In a wide-gap oxide of Ti, V, Nb, Ta, Mo or W, the gap in r²SCAN is typically 0 to 15% below the measured edge of absorption, by our tests."], "caution": "Some of these results are doubtful; see the notes after them.", "structure": {"cell": {"a": 10.282, "b": 11.968, "c": 5.163, "beta": 88.39}, "sites": [["Pb", "8f", 0.1973, 0.1523, 0.2499], ["Ti", "4e", 0, 0.4304, 0.25], ["Ti", "4e", 0, 0.6977, 0.25], ["O", "8f", 0.0962, 0.4388, 0.9158], ["O", "8f", 0.102, 0.323, 0.4198], ["O", "8f", 0.1381, 0.2159, 0.8516]], "relaxed_in": "r²SCAN", "starting_structure": "a calculated one from the Alexandria database"}, "values": {"host_band_gap_eV": 3.85, "stable_charges": [2, -2], "further_charges_may_be_stable": true, "transition_levels": [{"charges": "+2/-2", "above_valence_band_eV": 0.91, "below_conduction_band_eV": 2.95}], "formation_energy_with_fermi_level_at_valence_band_top_eV": {"+2": 1.25, "+1": 2.51, "0": 3.07, "-2": 4.88}, "formation_energy_with_fermi_level_in_mid_gap_eV": 1.02, "growth_for_these_energies": {"favours_the_defect": "most", "chemical_potentials_from_elements_at_0_K_eV": {"Pb": -1.4}, "in_equilibrium_with": ["the phases into which the crystal would decompose, in its place", "O₂ gas at 1000 K and 1 bar", "solid PbO from the Materials Project"]}, "opposite_growth": {"chemical_potentials_from_elements_at_0_K_eV": {"Pb": 0.0}, "in_equilibrium_with": ["the phases into which the crystal would decompose, in its place", "elemental Pb"], "adds_to_formation_energy_eV": 1.39}, "unpaired_electrons": {"+2": 2, "-2": 0}, "capture_of_a_carrier": {"charge_before": 2, "captures": "electron", "zero_phonon_line_eV": 2.59, "relaxation_energy_eV": 2.08, "mean_phonon_energy_meV": null, "huang_rhys_factor": null, "classical_barrier_to_nonradiative_capture_eV": null, "emission_peak_if_radiative_eV": null, "emission_width_at_300_K_eV": null}}, "ground_state": {"method": "r²SCAN", "program": "our DFT code", "energy_above_hull_meV_per_atom": 44, "magnetic_order": "none"}, "notes_on_the_results": {"notes": ["Aligned by the mean electrostatic potential, HSE06's valence-band top lies 0.45 eV below r²SCAN's, and its conduction-band bottom 0.42 eV above r²SCAN's, whose gap is 2.99 eV with the supercell's settings. These values leave out spin–orbit coupling, which narrows the ground state's gap by 0.09 eV. Unless it is said below, a deep level stays put while those edges move, so its depth changes by that edge's shift.", "The level (+2/−2) takes more than one electron at once (negative U), and there the charge +1 lies 0.36 eV higher, 0 lies 0.01 eV higher and −1 lies 0.17 eV higher with its hole self-trapped (and its self-interaction taken out).", "At a charge of −2, its 5 nearest O (at first 2.29 to 2.73 Å away) move by up to 0.5 Å outwards. At a charge of +2, with two unpaired electrons and 98% of the atoms' spin on two O, one O atom nearby moves 3.1 Å, into the empty site, and then has 1 O at 1.23 Å, while one other O atom moves 1.9 Å.", "At a charge of 0 it or the atoms near it can rearrange, but the best such structure that was found misses being stable by 0.01 eV where it comes nearest: one Pb atom nearby moves 1.3 Å, to lie between two empty sites, and then has 4 O at 2.02 to 2.27 Å.", "These energies put the crystal 17 meV per atom above its competing phases of other formulas, which is within the functional's error, so it is taken as level with them, which narrows the chemical potentials' range or fixes them.", "At a charge of +2 the defect can capture an electron from the conduction-band bottom, which frees 2.59 eV. The atoms then rearrange, by 24.1 amu^½ Å in mass-weighted distance, and give 2.08 eV to phonons, so the emission peaks at 0.51 eV. Of that relaxation, 0.25 eV is the correction for the cell's size, mostly for the ions' polarisation beyond it. The motion and its forces are only those within the cell. An atom moves by 1.5 Å or more, so that distance is too long if a like site lies nearer. By the forces that set off that motion, the phonons' mean energy is 41 meV, and so the Huang–Rhys factor is 51. That makes the band 0.69 eV wide at half its height in the cold, and 0.85 eV at 300 K. The two states' parabolas cross 0.03 eV up, which is the classical barrier to capture without light. Any error in HSE06's gap passes into these energies. This capture is at the level (+2/+1), 1.27 eV above the valence-band top and 2.59 eV below the conduction-band bottom. That isn't among the levels above, since the state at a charge of +1 misses being stable by 0.36 eV where it comes nearest. In that state, with one unpaired electron and 90% of the atoms' spin on two O, one O atom nearby moves 3.3 Å, and then has 1 O at 1.35 Å, while one other O atom moves 2.0 Å away from the site. One pair of parabolas doesn't describe so long a move, so the phonons' energy, the Huang–Rhys factor and the barrier can't be trusted. By these energies so much of what the capture frees goes to phonons that it would hardly give light, so its peak and width are only for information. The electron is taken from its band's edge, though by this method it first traps itself in this crystal, by 0.45 eV, which would lower the zero-phonon line by as much. In our tests in GaN, this method's emission peaks were 0.15 to 0.9 eV too low.", "With the Fermi level at the valence-band top, Ti on Pb's site and a distant vacancy of Ti together cost 1.2 eV less, so there this vacancy may turn into such a pair.", "With the Fermi level at the valence-band top, the formation energy is 4.14 eV at a charge of −1. By these runs that charge is never stable.", "O₂ is taken as no richer than at 1000 K and 1 bar, and all else is at 0 K. With the Fermi level less than 1.42 eV below the conduction-band bottom its energy is below zero, so it would form until it had pushed the Fermi level back.", "The remaining notes are on the crystal's structure and ground state.", "The crystal's relaxation moved far from the starting structure.", "The crystal lies 44 meV per atom above another structure of this formula, a measured one (COD 2107521) in space group P4mm."], "on_the_method": {"known_error": "This sort of defect wasn't checked systematically, but donors' levels deeper than 0.1 eV were 0.4 eV from measured ones on average, and anion vacancies' 0.6 eV; formation energies were 0.5 eV off for Schottky and Frenkel pairs, nearly all in halides, and a like calculation of neutral oxygen vacancies was 0.8 eV off."}}, "run_times": {"this_property": ["Our DFT code, r²SCAN single point (20 atoms, 30 k-points): 6 s on 4 vCPUs (AMD EPYC).", "Our DFT code, HSE06 single point with band energies (20 atoms, 16 k-points, bands at 3 k-points): 80 s on 16 vCPUs (Intel Xeon).", "Our DFT code, r²SCAN single point with band energies (20 atoms, 54 k-points, bands at 4 k-points): 16 s on 4 vCPUs (Intel Xeon).", "Our DFT code, r²SCAN DFPT Γ-point phonons, permittivity and Born charges with their ground state (20 atoms, 30 k-points, further k-points of its own for the field's response): 29 s on 16 vCPUs (AMD EPYC).", "pydefect, finite-size charge corrections, 40 runs: 2 to 8 s each on 4 vCPUs, summing to 96 s.", "Its runs, timed or not, include those on the perfect crystal, and any on an element, but not those behind its hull of competing phases."]}}